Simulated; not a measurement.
{"formula": "Fe3Ni", "space_group": "P4/mmm", "property": "orbital make-up of the electronic states", "method": {"name": "r²SCAN, with Löwdin's projections of the states", "program": "our DFT code", "known_error": "In our tests on 61 crystals, our DFT code and VASP agreed within 0.05 eV on a centre and 1 point on a share nine times in ten, but another choice of orbitals often changes a share by 10 to 60% of itself, and typically moves a centre by 0.1 eV, or by 0.3 for an early metal's d and 0.7 for a metal's p."}, "notes": ["Our DFT code projects the states on free atoms' orbitals, made orthogonal by Löwdin's method, and our own script averages over energy, so counts and shares are approximate.", "A shell's centre is the mean energy of the middle 80% of its filled states, over all its element's atoms, and its marks are the means around their 10% and 90% points. Its count includes its share of the bonds, so a formally empty shell has one too.", "Energies are from the Fermi level, and states are counted down to −12 eV. A shell may have gaps between its marks, so its centre is a mean and needn't be a level. Weight in a distant band can pull a mark far out, and the centre too.", "Densities of states are of both spins, and are converged to about 5%, except beside narrow peaks and in dips. Those at the Fermi level are averaged over about 0.1 eV, so beside a steep edge they take in its tail.", "The rest of the states lies in shells that aren't named, such as most elements' outer s, or in no orbital, as between the atoms. Most metals' empty p shells aren't projected on, so their neighbours' counts and shares take in part of that weight.", "The remaining notes are on the crystal's structure and ground state.", "r²SCAN puts the magnetic metals Cr, Fe and Co too low in energy beside many of their compounds, so one that has been made can seem unstable, most of all where that element is among its competing phases.", "r²SCAN can give a metal moments that are too large, or that the real one lacks, and can choose the wrong order."], "values": {"filled_shells": {"Fe 3d": {"electrons_per_atom": 6.7, "centre_eV": -2.91, "lower_mark_eV": -5.1, "upper_mark_eV": -1.0}, "Ni 3d": {"electrons_per_atom": 8.7, "centre_eV": -2.97, "lower_mark_eV": -4.7, "upper_mark_eV": -1.6}}, "states_at_the_fermi_level_per_eV_per_atom": 0.56, "mean_states_per_eV_per_atom_in_ranges_from_the_fermi_level": {"−1.5 to 0 eV": 0.84, "−0.3 to 0 eV": 0.51, "0 to 0.3 eV": 0.89, "0 to 1.5 eV": 0.82}, "shares_at_the_fermi_level_percent": {"Fe 3d": 51, "Ni 3d": 30, "the rest": 19}, "states_at_the_fermi_level_per_eV_per_atom_of_its_element": {"Fe 3d": 0.38, "Ni 3d": 0.68}}, "structure": {"cell": {"a": 3.989, "c": 2.911}, "sites": [["Fe", "1a", 0, 0, 0], ["Fe", "2e", 0, 0.5, 0.5], ["Ni", "1c", 0.5, 0.5, 0]], "relaxed_in": "r²SCAN", "starting_structure": "a guess, made by putting other elements into another crystal's structure, and relaxing or resizing it with learned potentials"}, "ground_state": {"method": "r²SCAN", "program": "our DFT code", "energy_above_hull_meV_per_atom": 25, "magnetic_order": "ferromagnetic"}, "notes_on_the_results": {"notes": ["Within 1.5 eV of the Fermi level the density of states, per eV and atom and averaged over about 0.1 eV, is highest (1.31) at +0.30 eV. It stays above half of that from +0.08 to +1.03 eV. Within 1.5 eV of the Fermi level it is lowest (0.47) at −0.15 eV."]}, "run_times": {"this_property": ["Our DFT code, r²SCAN single point with density of states (4 atoms, 972 k-points, 6,358-point k-mesh for the density of states, spin-polarised): 61 s on 4 vCPUs (AMD EPYC)."]}}